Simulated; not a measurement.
{"formula": "CsScTeSe", "space_group": "R3m", "property": "Bader charges", "method": {"name": "r²SCAN+rVV10, with Bader's analysis of the density", "program": "our DFT code", "known_error": "In our tests on over 100 crystals, our DFT code's and VASP's mean charges of an element differed by 0.01 e in the median, and by about 0.3 e at most, in perchlorates, where our DFT code's match a calculation with all the electrons."}, "notes": ["A Bader charge is not an oxidation state: in a salt it's usually smaller, and in an alloy it also counts how the atoms share the space.", "Our own script averages the atoms' charges, and gives any maximum of the density on a bond between two like atoms of a non-metal or metalloid to those atoms.", "The values leave out spin–orbit coupling.", "The remaining notes are on the crystal's structure and ground state.", "Without spin–orbit coupling, a narrow gap in r²SCAN+rVV10 of a compound of Sb, Te, Hg or Tl can be too wide as well as too narrow.", "With spin–orbit coupling a gap in r²SCAN+rVV10 is usually too narrow, so it needn't be nearer the real one than the gap without."], "structure": {"cell": {"a": 4.148, "c": 25.701}, "sites": [["Cs", "3a", 0, 0, 0], ["Sc", "3a", 0, 0, 0.1778], ["Te", "3a", 0, 0, 0.7785], ["Se", "3a", 0, 0, 0.5653]], "relaxed_in": "r²SCAN+rVV10", "starting_structure": "a calculated one from the Alexandria database"}, "values": {"mean_charges_e": {"Cs": 0.75, "Sc": 1.77, "Te": -1.19, "Se": -1.32}, "mean_basin_volumes_Å3": {"Cs": 36.4, "Sc": 11.6, "Te": 43.2, "Se": 36.4}}, "ground_state": {"method": "r²SCAN+rVV10", "program": "our DFT code", "energy_above_hull_meV_per_atom": 20, "magnetic_order": "none"}, "run_times": {"this_property": ["Our DFT code, r²SCAN+rVV10 single point with Bader charges (4 atoms, 392 k-points): 20 s on 4 vCPUs (Intel Xeon)."]}}